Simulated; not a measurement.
{"formula": "Hf4FeAl", "space_group": "P4/mcc", "property": "orbital make-up of the electronic states", "method": {"name": "r²SCAN, with Löwdin's projections of the states", "program": "our DFT code", "known_error": "In our tests on 61 crystals, our DFT code and VASP agreed within 0.05 eV on a centre and 1 point on a share nine times in ten, but another choice of orbitals often changes a share by 10 to 60% of itself, and typically moves a centre by 0.1 eV, or by 0.3 for an early metal's d and 0.7 for a metal's p."}, "notes": ["Our DFT code projects the states on free atoms' orbitals, made orthogonal by Löwdin's method, and our own script averages over energy, so counts and shares are approximate.", "A shell's centre is the mean energy of the middle 80% of its filled states, over all its element's atoms, and its marks are the means around their 10% and 90% points. Its count includes its share of the bonds, so a formally empty shell has one too.", "Energies are from the Fermi level, and states are counted down to −12 eV, or −17 for Hf 5d and Al 3p. A shell may have gaps between its marks, so its centre is a mean and needn't be a level. Weight in a distant band can pull a mark far out, and the centre too.", "Densities of states are of both spins, and are converged to about 5%, except beside narrow peaks and in dips. Those at the Fermi level are averaged over about 0.1 eV, so beside a steep edge they take in its tail.", "The rest of the states lies in shells that aren't named, such as most elements' outer s, or in no orbital, as between the atoms. Most metals' empty p shells aren't projected on, so their neighbours' counts and shares take in part of that weight.", "These states are calculated without spin–orbit coupling, which would split Hf 5d.", "The remaining notes are on the crystal's structure and ground state.", "r²SCAN puts the magnetic metals Cr, Fe and Co too low in energy beside many of their compounds, so one that has been made can seem unstable, most of all where that element is among its competing phases."], "values": {"filled_shells": {"Hf 5d": {"electrons_per_atom": 3.0, "centre_eV": -1.65, "lower_mark_eV": -3.8, "upper_mark_eV": -0.3}, "Fe 3d": {"electrons_per_atom": 6.9, "centre_eV": -1.87, "lower_mark_eV": -2.9, "upper_mark_eV": -0.7}, "Al 3p": {"electrons_per_atom": 2.5, "centre_eV": -2.37, "lower_mark_eV": -5.6, "upper_mark_eV": -0.4}}, "states_at_the_fermi_level_per_eV_per_atom": 0.72, "mean_states_per_eV_per_atom_in_ranges_from_the_fermi_level": {"−1.5 to 0 eV": 1.15, "−0.3 to 0 eV": 1.03, "0 to 0.3 eV": 0.89, "0 to 1.5 eV": 0.8}, "shares_at_the_fermi_level_percent": {"Hf 5d": 69, "Fe 3d": 12, "Al 3p": 8, "the rest": 10}, "states_at_the_fermi_level_per_eV_per_atom_of_its_element": {"Hf 5d": 0.75, "Fe 3d": 0.52, "Al 3p": 0.36}}, "structure": {"cell": {"a": 6.481, "c": 5.554}, "sites": [["Hf", "8m", 0.1505, 0.31, 0], ["Fe", "2a", 0, 0, 0.25], ["Al", "2c", 0.5, 0.5, 0.25]], "relaxed_in": "r²SCAN", "starting_structure": "a calculated one from the Alexandria database"}, "ground_state": {"method": "r²SCAN", "program": "our DFT code", "energy_above_hull_meV_per_atom": 84, "magnetic_order": "none"}, "notes_on_the_results": {"notes": ["Within 1.5 eV of the Fermi level the density of states, per eV and atom and averaged over about 0.1 eV, is highest (1.35) at −1.30 eV. It stays above half of that from −2.73 to +0.58 eV, which reaches beyond those 1.5 eV. Within 1.5 eV of the Fermi level it is lowest (0.59) at +1.15 eV."]}, "run_times": {"this_property": ["Our DFT code, r²SCAN single point with density of states (12 atoms, 252 k-points, 1,200-point k-mesh for the density of states): 57 s on 16 vCPUs (Intel Xeon)."]}}